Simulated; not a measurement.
{"formula": "Nb5Ru6Zn", "space_group": "Cmmm", "property": "electric field gradients and quadrupole couplings", "method": {"name": "r²SCAN", "program": "dft", "known_error": "In our tests on 74 crystals, 83 quadrupole couplings of various elements lay typically 10% from the measured ones, and within 25% four times in five, though small ones can be far off."}, "notes": ["The gradients are for atoms at rest. Vzz is the tensor's principal value of largest size. A coupling is the size of eQVzz/h, for the isotope's tabulated quadrupole moment Q (Stone, IAEA, INDC(NDS)-0833, 2021). A site's number counts its element's sites in the structure's order."], "caution": "Some of these results are doubtful; see the notes after them.", "values": {"sites": {"Nb1": {"Vzz_1e21_V_per_m2": 5.8, "asymmetry": 0.81, "Vzz_axis": "along c", "isotope": "93Nb", "quadrupole_coupling_size_MHz": 44.9, "highest_NQR_line_MHz": 7.07}, "Nb2": {"Vzz_1e21_V_per_m2": -1.17, "asymmetry": 0.1, "Vzz_axis": "along b", "isotope": "93Nb", "quadrupole_coupling_size_MHz": 9.04, "highest_NQR_line_MHz": 1.5}, "Nb3": {"Vzz_1e21_V_per_m2": -3.22, "asymmetry": 0.05, "Vzz_axis": "along c", "isotope": "93Nb", "quadrupole_coupling_size_MHz": 24.9, "highest_NQR_line_MHz": 4.15}, "Ru1": {"Vzz_1e21_V_per_m2": -3.44, "asymmetry": 0.85, "isotope": "101Ru", "quadrupole_coupling_size_MHz": 38.2, "highest_NQR_line_MHz": 10.4}, "Ru2": {"Vzz_1e21_V_per_m2": 2.26, "asymmetry": 0.79, "isotope": "101Ru", "quadrupole_coupling_size_MHz": 25.2, "highest_NQR_line_MHz": 6.88}, "Zn": {"Vzz_1e21_V_per_m2": 0.27, "asymmetry": 0.64, "isotope": "67Zn", "quadrupole_coupling_size_MHz": 0.8, "highest_NQR_line_MHz": 0.225}}}, "structure": {"cell": {"a": 4.37, "b": 13.122, "c": 6.415}, "sites": [["Nb", "2a", 0, 0, 0], ["Nb", "4i", 0, 0.3323, 0], ["Nb", "4j", 0, 0.3403, 0.5], ["Ru", "4l", 0, 0.5, 0.2537], ["Ru", "8n", 0, 0.1682, 0.2608], ["Zn", "2d", 0, 0, 0.5]], "relaxed_in": "r²SCAN", "starting_structure": "a calculated one from the Alexandria database"}, "ground_state": {"method": "r²SCAN", "program": "dft", "energy_above_hull_meV_per_atom": 34, "magnetic_order": "none"}, "notes_on_the_results": {"notes": ["At Nb2, a coarser mesh of k-points changes the gradient by 7%.", "By Löwdin's projections, Nb1's d orbitals hold 4.17 electrons, and dxy + dx²−y² − (dxz + dyz)/2 − dz² is +0.20, with z along the axis of Vzz; Nb2's d orbitals hold 4.14 electrons, and dxy + dx²−y² − (dxz + dyz)/2 − dz² is −0.02, with z along the axis of Vzz; Nb3's d orbitals hold 4.16 electrons, and dxy + dx²−y² − (dxz + dyz)/2 − dz² is −0.08, with z along the axis of Vzz. These counts move charge from anions to cations, so they compare only between sites with like neighbours, and to about 0.03 electron. A positive imbalance makes Vzz more positive, but uneven p orbitals, which aren't counted, often outweigh it.", "At Ru1, Ru2 and Zn, a coarser mesh of k-points may change the gradient by up to a quarter, or by 0.04 × 10²¹ V/m² where it is small.", "Where the asymmetry is near 1, Vzz's sign and axis say little."]}, "run_times": {"this_property": ["r²SCAN single point with electric field gradients (12 atoms, 1,050 k-points): 22 s on 16 vCPUs (AMD EPYC).", "r²SCAN single point with electric field gradients (12 atoms, 480 k-points): 44 s on 4 vCPUs (AMD EPYC).", "r²SCAN single point (12 atoms, 480 k-points): 60 s on 4 vCPUs (AMD EPYC).", "Together these used 13 vCPU-minutes."]}}